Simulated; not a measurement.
{"formula": "Sr2Ag3Sn5", "space_group": "Ibam", "property": "plasma frequency and Fermi velocity", "method": {"name": "r²SCAN", "program": "The DFT code and BoltzTraP2 26.3.1", "known_error": "In our tests on 28 metals, its plasma frequencies missed the measured ones by 13% in the median and were mostly too high, most of all in the magnets Fe and FeSn, at 1.7 and 2.6 times the measured."}, "notes": ["BoltzTraP2 interpolated the bands from 13200 irreducible k-points. The sums over the Fermi surface are at 300 K, without spin–orbit coupling. The plasma frequency is Drude's, unscreened. All electrons are taken to have one mean free path λ, which isn't calculated. Correlations that make electrons heavier are left out.", "The remaining notes are on the crystal's structure and ground state.", "r²SCAN puts grey tin, the reference for Sn, about 0.1 eV per atom too far below white tin, the metal (against the real difference in Mehl et al., arXiv:2010.07168). So a metal's formation energy can be about 0.1 eV too high for each Sn atom, as our fit to measured intermetallics also finds, with a wide scatter. That changes its energy above the hull only where elemental Sn is a competing phase."], "structure": {"cell": {"a": 12.038, "b": 13.215, "c": 6.665}, "sites": [["Sr", "8j", 0.244, 0.3733, 0], ["Ag", "4a", 0, 0, 0.25], ["Ag", "8j", 0.1325, 0.6316, 0], ["Sn", "4b", 0.5, 0, 0.25], ["Sn", "8g", 0, 0.2431, 0.25], ["Sn", "8j", 0.1445, 0.1131, 0]], "relaxed_in": "r²SCAN", "starting_structure": "a calculated one from the Open Quantum Materials Database"}, "values": {"plasma_frequency_eV": 3.42, "rms_fermi_velocity_1e5_m_per_s": 7.2, "resistivity_times_mean_free_path_1e-16_ohm_m2": 33.2, "lowest_plasma_frequency_eV": 1.65, "highest_plasma_frequency_eV": 4.84, "resistivity_times_mean_free_path_along_best_axis_1e-16_ohm_m2": 17.6, "resistivity_times_mean_free_path_along_worst_axis_1e-16_ohm_m2": 112}, "ground_state": {"method": "r²SCAN", "program": "dft", "energy_above_hull_meV_per_atom": 14, "magnetic_order": "none"}, "notes_on_the_results": {"notes": ["The plasma frequency is 4.84 eV along c, 2.99 along b and 1.65 along a, with a root mean square of 3.42. On their own k-mesh, these sums have 0.23 states per eV and atom at the Fermi level.", "The resistivity times λ is 17.6 × 10⁻¹⁶ Ω m² along c, 40.3 along b and 112 along a, with a harmonic mean of 33.2."]}, "run_times": {"this_property": ["r²SCAN single point with band energies, 27 runs (20 atoms, 96 k-points): from 24 s (bands at 31 k-points) to 4.0 min (bands at 1,200 k-points) on 16 vCPUs, summing to 70 min.", "BoltzTraP2, band interpolation and Boltzmann transport, 5 runs (20 atoms): from 3 s (6 bands, 31 irreducible k-points) to 13 s (6 bands, 1,408 irreducible k-points) on 4 vCPUs (AMD EPYC), summing to 29 s.", "BoltzTraP2, band interpolation and Boltzmann transport, 2 runs (20 atoms, 6 bands): 62 s (4,508 irreducible k-points) and 10 min (13,200 irreducible k-points) on 32 vCPUs.", "Together these used 25 vCPU-hours."]}}